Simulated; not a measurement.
{"formula": "Nb4SnC2N", "space_group": "P-6m2", "property": "Bader charges", "method": {"name": "r²SCAN, with Bader's analysis of the density", "program": "our DFT code", "known_error": "In our tests on over 100 crystals, our DFT code's and VASP's mean charges of an element differed by 0.01 e in the median, and by about 0.3 e at most, in perchlorates, where our DFT code's match a calculation with all the electrons."}, "notes": ["Sites are numbered by element in the order of the structure's list, and are given only where an element's atoms differ by 0.05 e or more.", "A Bader charge is not an oxidation state: in a salt it's usually smaller, and in an alloy it also counts how the atoms share the space.", "Our own script averages the atoms' charges, and gives any maximum of the density on a bond between two like atoms of a non-metal or metalloid to those atoms.", "Electrons between the atoms, as in an electride, count as an atom's unless the density has a maximum there.", "The values leave out spin–orbit coupling."], "structure": {"cell": {"a": 3.183, "c": 12.348}, "sites": [["Nb", "2g", 0, 0, 0.3837], ["Nb", "2h", "1/3", "2/3", 0.1947], ["Sn", "1a", 0, 0, 0], ["C", "2i", "2/3", "1/3", 0.286], ["N", "1d", "1/3", "2/3", 0.5]], "relaxed_in": "r²SCAN", "starting_structure": "a calculated one from the Open Quantum Materials Database"}, "values": {"mean_charges_e": {"Nb": 1.52, "Sn": -0.63, "C": -1.9, "N": -1.65}, "charges_of_unlike_sites_e": {"Nb1": 1.78, "Nb2": 1.26}, "mean_basin_volumes_Å3": {"Nb": 12.5, "Sn": 23.9, "C": 11.2, "N": 12.2}}, "ground_state": {"method": "r²SCAN", "program": "our DFT code", "energy_above_hull_meV_per_atom": 64, "magnetic_order": "none"}, "repeats": [{"of": "Bader's analysis", "report": ["The program critic2 divided VASP's r²SCAN density of our DFT code's structure among the atoms by Bader's method.", "Bader charges, in e, as each element's mean: Nb +1.50, Sn −0.62, C −1.87 and N −1.64.", "Where an element's atoms differ, their charges by site are: Nb1 +1.76 and Nb2 +1.24."]}], "run_times": {"this_property": ["Our DFT code, r²SCAN single point with Bader charges (8 atoms, 1,024 k-points): 25 s on 4 vCPUs (AMD EPYC)."]}}